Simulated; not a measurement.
{"formula": "Sr2Bi2O5", "space_group": "P2_1/m", "property": "self-trapping of a carrier as a small polaron", "of": {"carrier": "electron"}, "method": {"name": "r²SCAN supercell at one k-point, searched from several distortions in PBEsol, with the carrier's self-interaction avoided by taking its energy from an orbital of the distorted, neutral cell and its forces from a run with a twentieth of it", "program": "VASP 6.6.1, with our DFT code for the permittivities", "known_error": "In 34 cases in oxides and halides, of which only three were free holes, it agreed with measurement on whether a carrier traps itself."}, "notes": ["A starting distortion around a single atom was calculated for Bi, and for no other element.", "Only a few of the crystal's bonds and sites were distorted, so a trap elsewhere isn't ruled out.", "The values leave out spin–orbit coupling."], "values": {"trapping_energy_eV": 0.0}, "structure": {"cell": {"a": 7.433, "b": 6.186, "c": 7.666, "beta": 104.49}, "sites": [["Sr", "2e", 0.1058, 0.25, 0.1495], ["Sr", "2e", 0.1325, 0.25, 0.6579], ["Bi", "2e", 0.617, 0.25, 0.0364], ["Bi", "2e", 0.6333, 0.25, 0.5256], ["O", "2e", 0.5162, 0.25, 0.7518], ["O", "4f", 0.1719, 0.5106, 0.4091], ["O", "4f", 0.1865, 0.5106, 0.9276]], "relaxed_in": "r²SCAN", "starting_structure": "a calculated one from the Materials Project"}, "ground_state": {"method": "r²SCAN", "program": "our DFT code", "energy_above_hull_meV_per_atom": 0, "magnetic_order": "none"}, "notes_on_the_results": {"notes": ["The supercell has 54 atoms, and its images lie 9.7 Å apart. In that cell, at one mean-value k-point, away from Γ, VASP relaxed four starting distortions with PBEsol, in which none bound the electron, and then the likeliest of them with r²SCAN. In r²SCAN, at that k-point, the undistorted cell's lowest empty orbital is 62% on Bi and 34% on O, counting only what lies within spheres about the atoms, which would miss much of it if it is s-like.", "No self-trapped electron was found. From the likeliest starting structure it spread too far to count as localised in both functionals, even when the forces that it exerts on the atoms were artificially increased. So the trapping energy is given as 0. A large polaron, wider than the cell, isn't ruled out.", "The remaining notes are on the crystal's structure and ground state.", "Without spin–orbit coupling, a wide gap in r²SCAN of an oxide of Bi is typically within about 10% of the measured edge of absorption."]}, "run_times": {"this_property": ["Our DFT code, r²SCAN single point (18 atoms, 24 k-points): 19 s on 4 vCPUs (Intel Xeon Platinum 8259CL).", "Our DFT code, r²SCAN DFPT Γ-point phonons, permittivity and Born charges with their ground state (18 atoms, 48 k-points, further k-points of its own for the field's response): 92 s on 16 vCPUs (AMD EPYC)."]}}